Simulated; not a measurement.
{"molecule": "InCl(NH3)", "what": "The cross section and rate for the ionisation of amminechloroindium by electrons, with its polarisability, in the gas", "formula": "H3ClInN", "ligands": {"NH3": "ammine"}, "about": "Each species is calculated as one molecule in vacuum, in its lowest form found. Molecules are chosen to fill series, and some have never been made.", "series": ["The ions of MCl(NH3), in the gas", "The ions of In(NH3)X, in the gas", "The ions of InClL (L neutral), in the gas", "The ions of InClₙ(NH3), in the gas"], "method": {"structure": "The lowest form found of the neutral, a singlet, from starts that the learned potential OrbMol-v2 proposed. It was relaxed in ωB97X-D3(BJ), in PySCF.", "cross_section": "The binary-encounter-Bethe (BEB) model of Kim and Rudd (Phys. Rev. A 50, 3954), a formula with no fitted constant, on the binding and kinetic energies of Hartree–Fock orbitals from PySCF 2.15.1. Those are in def2-TZVP. The level with the largest share (96%) of the orbital that ωB97X-D3(BJ)'s ion lacks is moved to ωB97M-V's vertical ionisation energy, as is any that lies above that, and the others keep Hartree–Fock's energies, which are often too deep. The rates depend strongly on those levels, so they're rougher than the peak. It's the total over all the ions that a collision gives, but leaves out excitation followed by autoionisation. Orbitals of like energies are listed together. Atoms beyond Ne have that basis uncontracted, and SBKJC core potentials, after Huo and Kim (Chem. Phys. Lett. 319, 576). Ionisation from those cores is left out.", "on_G₀W₀'s_levels": "The same sum, on ωB97X-D3(BJ)'s orbitals in that basis, with their binding energies from PySCF's G₀W₀ (density-fitted, by analytic continuation), and with no level moved. Each estimates a band of the photoelectron spectrum, without spin–orbit coupling, though beyond about 20 eV a real band often breaks up into satellites. Levels that DFT puts deeper than 40 eV only keep DFT's energies, and are marked so. A level's make-up is Löwdin's, in the free atoms' orbitals.", "dipole_and_polarisability": "ωB97M-V without its VV10 term, in PySCF, with all electrons in x2c-TZVPPall and diffuse functions. The polarisability is the electronic part alone, from the dipole in small static fields."}, "checks_against_measurements": ["On 13 measured peak cross sections of main-group molecules (etchants, CO2 and halides of Si, Ga, Ge and Sn), BEB on Hartree–Fock's levels is off by a mean of 1.54 Å² (20.6%), and it misses the limits that were set beforehand (20% in values, 50% in their differences, and 85% of those with the right sign). Its mean signed error is -9.8%, and its largest is 3.71 Å². Its differences between related molecules are 38% off, and 10 of the 11 that are clearly not zero have the right sign. On those 13, BEB on G₀W₀'s levels is off by 22.7%, and misses the limits too. On 7 more (alcohols, oxides of nitrogen and C2H2), which are too few to judge, the two are off by 12.5% and 20.6%, or 16.1% and 19.5% with a rough value for SiMe4.", "The rates, and the cross sections away from the peak, aren't checked.", "On 240 measured photoelectron bands up to 20 eV, of 50 small closed-shell molecules with no metal (matched in order), G₀W₀ is off by a mean of 0.24 eV (1.6%) and at most 1.0 eV, which passes the limit of 3% that was set beforehand. On 58 measured first bands of closed shells, many with heavy atoms, G₀W₀ is off by a mean of 0.15 eV (1.3%) and at most 0.5 eV, which passes the limit of 3% that was set beforehand. Radicals' aren't checked.", "On 16 measured polarisabilities (of hydrides, halides, three metallocenes and OsO4), ωB97M-V is off by a mean of 0.31 Å³ (3.6%), which passes the limit of 6% that was set beforehand, as do its trends. It had no case like this one, so this counts as unchecked."], "vertical_ionisation_energy_eV": {"ωB97M-V": 8.64, "PBE0-D3(BJ)": 8.51, "r²SCAN-D4": 8.47, "B2GP-PLYP-D3(BJ)": 8.67, "CCSD(T)": 8.73}, "Hartree–Fock_orbitals_[binding_eV,kinetic_eV,electrons]": [[8.3, 20.3, 2, "moved to the ionisation energy"], [11.1, 22.8, 4], [12.3, 30.0, 2], [14.1, 31.1, 2], [18.4, 35.8, 4], [26.6, 67.6, 2], [27.5, 122.9, 8], [28.2, 69.3, 2], [32.3, 49.0, 2], [97.0, 89.5, 6], [144.3, 59.8, 2], [424.1, 601.9, 2]], "BEB_cross_section_Å²": {"10 eV": 0.336, "12 eV": 1.05, "15 eV": 2.65, "20 eV": 4.98, "30 eV": 7.93, "50 eV": 10.3, "70 eV": 10.8, "100 eV": 10.4, "200 eV": 8.26, "500 eV": 4.95, "1000 eV": 3.04}, "its_peak": {"eV": 70, "Å²": 10.8}, "BEB_rate_coefficient_for_Maxwellian_electrons_m³_per_s": {"kT = 2 eV": {"value": 5.4e-16, "with_the_methods'_highest_and_lowest_ionisation_energies": [5.1e-16, 5.8e-16]}, "kT = 3 eV": {"value": 3.6e-15, "with_the_methods'_highest_and_lowest_ionisation_energies": [3.5e-15, 3.8e-15]}, "kT = 5 eV": {"value": 1.9e-14, "with_the_methods'_highest_and_lowest_ionisation_energies": [1.9e-14, 2e-14]}, "kT = 10 eV": {"value": 8.6e-14, "with_the_methods'_highest_and_lowest_ionisation_energies": [8.5e-14, 8.7e-14]}}, "on_G₀W₀'s_levels": {"G₀W₀_levels_[binding_eV,kinetic_eV,electrons,make-up]": [[8.7, 23.3, 2, "51% In 5s, 28% Cl 3p"], [10.3, 23.3, 4, "94% Cl 3p"], [11.4, 34.5, 2, "44% N 2p, 40% Cl 3p"], [13.2, 26.4, 2, "37% N 2p, 34% In 5s"], [17.5, 36.6, 4, "65% N 2p, 32% H 1s"], [22.9, 85.7, 2, "63% In 4d, 33% Cl 3s"], [23.9, 49.7, 2, "57% Cl 3s, 36% In 4d"], [24.2, 121.4, 8, "100% In 4d"], [28.4, 49.8, 2, "60% N 2s, 35% H 1s"], [84.6, 89.8, 6, "100% In 4p", "DFT's"], [127.8, 60.5, 2, "100% In 4s", "DFT's"], [392.7, 601.4, 2, "100% N 1s", "DFT's"]], "BEB_cross_section_Å²": {"10 eV": 0.302, "12 eV": 1.31, "15 eV": 3.12, "20 eV": 5.63, "30 eV": 8.93, "50 eV": 11.5, "70 eV": 11.9, "100 eV": 11.5, "200 eV": 9.12, "500 eV": 5.44, "1000 eV": 3.34}, "its_peak": {"eV": 68, "Å²": 11.9}, "BEB_rate_coefficient_for_Maxwellian_electrons_m³_per_s": {"kT = 2 eV": 6.2e-16, "kT = 3 eV": 4.1e-15, "kT = 5 eV": 2.2e-14, "kT = 10 eV": 9.7e-14}, "agreement": "Its first level, at 8.67 eV, is within 1% of ωB97M-V's vertical ionisation energy. Its peak is 11% above that on Hartree–Fock's levels, and its rate at kT = 3 eV is 15% above theirs."}, "in_ωB97M-V": {"dipole_moment_D": 4.6, "mean_polarisability_Å³": 11.2}, "atoms_in_ωB97X-D3(BJ)_Å": "In 0.000 0.000 0.000; Cl 1.247 0.304 -2.100; N 1.638 2.070 0.598; H 1.228 2.980 0.775; H 2.057 2.077 -0.328; H 2.371 1.919 1.281", "run_times": ["ωB97X-D3(BJ) relaxations of a neutral species, with its vibrations, and its single points in four functionals and with spin–orbit coupling, and its ions at that structure, its Hartree–Fock orbitals and its dipole in small fields, in PySCF (6 atoms): 362 s on 4 vCPUs (AMD EPYC).", "ωB97X-D3(BJ) single points of a neutral and its cation, with the neutral's Hartree–Fock orbitals and G0W0 levels, in PySCF (6 atoms): 33 s on 4 vCPUs (Intel Xeon)."]}